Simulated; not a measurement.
{"formula": "V3Ge", "space_group": "Pm-3n", "property": "surface energy and work function", "of": {"face": "(1 1 0)", "terminations": ["Ge, with V at 0.84 Å beneath it as cut", "V, with V at 0.84 Å and V at 1.68 Å beneath it as cut"]}, "method": {"name": "r²SCAN on a slab", "program": "dft", "known_error": "In our r²SCAN tests on four faces of Fe and Ni, work functions were 0.25 to 1.0 eV too low, and Fe's mean surface energy matched measurement; other magnets' are untested."}, "notes": ["The slab was started in the crystal's magnetic order, and no other was tried at the face.", "The surface stress is rough: in our test on one face of a metal, it went from 0.8 to 1.9 N/m with the mesh and the thickness.", "The slab's two sides differ, so its energy and stress are their means, and any pair of numbers is in the order of the terminations.", "The slab is bare and stoichiometric. A learned potential (PET-OMat) chose its cut and starting positions, from which r²SCAN relaxed it, with its middle held. A reconstruction may have been missed, and no other thickness was tried."], "caution": "Some of these results are doubtful; see the notes after them.", "structure": {"cell": {"a": 4.735}, "sites": [["V", "6c", 0.25, 0, 0.5], ["Ge", "2a", 0, 0, 0]], "relaxed_in": "r²SCAN", "starting_structure": "a measured one from the Crystallography Open Database", "slab": {"atoms": 32, "thickness_A": 13.4, "surface_cell": {"a": 4.74, "b": 6.7, "gamma": 90.0}}}, "values": {"mean_surface_energy_J_per_m2": 2.37, "work_function_eV": [4.86, 3.73], "mean_tensile_surface_stress_averaged_over_directions_N_per_m": 1.8, "outer_atoms_move_out_from_slab_middle_A": [{"Ge": -0.15}, {"V": -0.02}]}, "ground_state": {"method": "r²SCAN", "program": "dft", "energy_above_hull_meV_per_atom": 0, "magnetic_order": "ferromagnetic", "kind_of_order_is_decided_in_this_method": false}, "notes_on_the_results": {"notes": ["The cut breaks 37.8 V–Ge (2.65 Å) and 31.5 V–V (2.37 to 2.90 Å) bonds per nm², for the two new faces together.", "Another cut of this face gives 2.37 J/m².", "Another cut of this face, which the learned potential puts about as low or lower, wasn't calculated to the end or failed a check.", "The remaining notes are on the crystal's structure and ground state.", "The magnetic order is undecided, since the lowest states are too close to rank with confidence. DFT often gives a metal weak moments that the real one lacks, so this one's may not be real."]}, "run_times": {"this_property": ["The learned potential PET-OMat, first guess at the structure, which DFT may not use (8 atoms): 9 s on 4 vCPUs (Intel Xeon).", "The learned potential PET-OMat, screening and relaxations of candidate slabs, 3 runs (at most 96 atoms): from 58 s (1 face) to 89 s (8 faces) on 16 vCPUs, summing to 3.6 min.", "r²SCAN relaxation in a fixed cell, 5 runs (spin-polarised, cell with vacuum): from 9.1 min (24 atoms, 64 k-points, 5 steps) to 38 min (48 atoms, 36 k-points, 5 steps) on 16 vCPUs (AMD EPYC), summing to 92 min.", "r²SCAN single point, 7 runs (spin-polarised): from 2.2 min (16 atoms, 1,134 k-points) to 19 min (48 atoms, 81 k-points, cell with vacuum) on 16 vCPUs, summing to 56 min.", "r²SCAN single point, 6 runs (8 atoms, spin-polarised): from 1.9 min (2,016 k-points) to 25 min (2,160 k-points) on 4 vCPUs, summing to 76 min.", "r²SCAN relaxation in a fixed cell, with its SCF unconverged, 4 runs (64 atoms, 24 k-points, spin-polarised, cell with vacuum): from 83 min to 3.3 h (1 step) on 16 vCPUs, summing to 9.7 h.", "r²SCAN relaxation in a fixed cell, out of memory, 2 runs (64 atoms, 24 k-points, spin-polarised, cell with vacuum): 4 to 5 s each on 32 vCPUs (AMD EPYC).", "Together these used 200 vCPU-hours.", "These runs were for 7 cuts of its faces together."]}}